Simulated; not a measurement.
{"formula": "SnVSe2", "space_group": "P6_3/mmc", "property": "plasma frequency and Fermi velocity", "method": {"name": "r²SCAN", "program": "The DFT code and BoltzTraP2 26.3.1", "known_error": "In our tests on 28 metals, its plasma frequencies missed the measured ones by 13% in the median and were mostly too high, most of all in the magnets Fe and FeSn, at 1.7 and 2.6 times the measured."}, "notes": ["The sums over the Fermi surface are at 300 K, without spin–orbit coupling, averaged over magnetic domains. The plasma frequency is Drude's, unscreened. All electrons are taken to have one mean free path λ, which isn't calculated. Correlations that make electrons heavier are left out.", "These are the figures of the magnetic order that is given, and can change much with that order.", "The remaining notes are on the crystal's structure and ground state.", "Without a U, r²SCAN can turn an insulating sulfide or selenide with moments into a metal, as r²SCAN did GaV₄S₈ in our tests, though most such metals had no gap in HSE06 either.", "r²SCAN can give a metal moments that are too large, or that the real one lacks, and can choose the wrong order."], "caution": "Some of these results are doubtful; see the notes after them.", "structure": {"cell": {"a": 3.412, "c": 17.936}, "sites": [["Sn", "2a", 0, 0, 0], ["V", "2c", "1/3", "2/3", 0.25], ["Se", "4e", 0, 0, 0.1642]], "relaxed_in": "r²SCAN", "starting_structure": "a calculated one, made by putting other elements into a structure from the Materials Project or the Crystallography Open Database and relaxing it with the learned potential PET-OMat"}, "values": {"plasma_frequency_eV": 3.92, "rms_fermi_velocity_1e5_m_per_s": 5.66, "resistivity_times_mean_free_path_1e-16_ohm_m2": 24.3, "lowest_plasma_frequency_eV": 1.73, "highest_plasma_frequency_eV": 4.64, "resistivity_times_mean_free_path_along_best_axis_1e-16_ohm_m2": 19.4, "resistivity_times_mean_free_path_along_worst_axis_1e-16_ohm_m2": 49.6}, "ground_state": {"method": "r²SCAN", "program": "dft", "energy_above_hull_meV_per_atom": 134, "magnetic_order": "antiferromagnetic"}, "notes_on_the_results": {"notes": ["The plasma frequency is 4.64 eV in the ab plane and 1.73 along c, with a root mean square of 3.92. On their own k-mesh, these sums have 0.42 states per eV and atom at the Fermi level.", "The resistivity times λ is 19.4 × 10⁻¹⁶ Ω m² in the ab plane and 49.6 along c, with a harmonic mean of 24.3.", "A check of the slopes at some points suggests that the interpolation makes the plasma frequency about 3% too low.", "The remaining notes are on the crystal's structure and ground state.", "In its magnetic order, a distortion strains the crystal by up to 0.9% and shifts atoms by up to 0.08 Å, which is averaged out in the structure that is given."]}, "run_times": {"this_property": ["r²SCAN single point with band energies, 47 runs (16 atoms, 240 k-points, spin-polarised): from 33 s (bands at 51 k-points) to 3.8 min (bands at 357 k-points) on 16 vCPUs, summing to 91 min.", "BoltzTraP2, band interpolation and Boltzmann transport, 5 runs (16 atoms): from 6 s (18 bands, 51 irreducible k-points) to 32 s (18 bands, 1,840 irreducible k-points) on 4 vCPUs (AMD EPYC), summing to 67 s.", "BoltzTraP2, band interpolation and Boltzmann transport, 2 runs (16 atoms, 18 bands): 92 s (4,928 irreducible k-points) and 13 min (13,613 irreducible k-points) on 32 vCPUs (Intel Xeon).", "Together these used 32 vCPU-hours."]}}